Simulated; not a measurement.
{"formula": "Ca2Ir3Ga", "space_group": "R-3m", "property": "plasma frequency and Fermi velocity", "method": {"name": "r²SCAN", "program": "The DFT code and BoltzTraP2 26.3.1", "known_error": "In our tests on 28 metals, its plasma frequencies missed the measured ones by 13% in the median and were mostly too high, most of all in the magnets Fe and FeSn, at 1.7 and 2.6 times the measured."}, "notes": ["BoltzTraP2 interpolated the bands from 580 irreducible k-points. The sums over the Fermi surface are at 300 K, without spin–orbit coupling. The plasma frequency is Drude's, unscreened. All electrons are taken to have one mean free path λ, which isn't calculated. Correlations that make electrons heavier are left out."], "caution": "The crystal's structure or ground state is in some doubt; see the notes after the results.", "structure": {"cell": {"a": 5.474, "c": 12.329}, "sites": [["Ca", "6c", 0, 0, 0.3755], ["Ir", "9d", 0.5, 0, 0.5], ["Ga", "3a", 0, 0, 0]], "relaxed_in": "r²SCAN", "starting_structure": "a calculated one from the Alexandria database"}, "values": {"plasma_frequency_eV": 3.37, "rms_fermi_velocity_1e5_m_per_s": 3.53, "resistivity_times_mean_free_path_1e-16_ohm_m2": 16.9, "lowest_plasma_frequency_eV": 3.08, "highest_plasma_frequency_eV": 3.87, "resistivity_times_mean_free_path_along_best_axis_1e-16_ohm_m2": 15.6, "resistivity_times_mean_free_path_along_worst_axis_1e-16_ohm_m2": 17.6}, "ground_state": {"method": "r²SCAN", "program": "dft", "energy_above_hull_meV_per_atom": 18, "magnetic_order": "none"}, "notes_on_the_results": {"notes": ["The plasma frequency is 3.08 eV in the ab plane and 3.87 along c, with a root mean square of 3.37. On their own k-mesh, these sums have 0.62 states per eV and atom at the Fermi level.", "The resistivity times λ is 17.6 × 10⁻¹⁶ Ω m² in the ab plane and 15.6 along c, with a harmonic mean of 16.9.", "The remaining notes are on the crystal's structure and ground state.", "Spin–orbit coupling takes the ground state's density of states at the Fermi level from 0.65 to 0.85 per eV per atom. So large a change may come from a sharp peak, and is then unreliable."]}, "run_times": {"this_property": ["r²SCAN single point with band energies, 2 runs (6 atoms, 484 k-points): 12 s (bands at 85 k-points) and 18 s (bands at 231 k-points) on 4 vCPUs (AMD EPYC).", "r²SCAN single point with band energies, 3 runs (6 atoms, 484 k-points): from 9 s (bands at 320 k-points) to 11 s (bands at 580 k-points) on 16 vCPUs (AMD EPYC), summing to 30 s.", "BoltzTraP2, band interpolation and Boltzmann transport, 3 runs (6 atoms, 7 bands): from 3 s (85 irreducible k-points) to 6 s (580 irreducible k-points) on 4 vCPUs (AMD EPYC), summing to 12 s.", "Together these used 11 vCPU-minutes."]}}